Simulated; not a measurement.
{"series": "The ions of TiCl₄₋ₙ(SMe)ₙ, in the gas", "what_changes": "the number of Cl ligands that SMe replaces, n", "about": "These values are gathered from the members' own records, and the series may have further members that aren't given here. A pair of members is compared in the methods that have both. The methods disagree on it if two put it in opposite orders, each by more than any stated margin, and it's otherwise too close to tell if one is within that margin. Signs are counted likewise. A percentage is null where the mean size is within the margin. Agreement between methods doesn't show that they're right.", "quantities": [{"quantity": "the vertical ionisation energy, in eV", "methods_and_checks": ["Single points in PySCF, in a triple-zeta basis with diffuse functions (quadruple zeta for CCSD(T)), on ωB97X-D3(BJ) structures, with a shared spin–orbit shift and, unless the value is vertical, zero-point energy. A member may never have been made. The check that follows covers only the members that are marked as within it. On 24 measured vertical ionisation energies of transition metals' compounds (d⁰ and d¹⁰ halides and oxides, metallocenes and two carbonyls), ωB97M-V is off by a mean of 0.22 eV (2.3%), which passes the limit of 5% that was set beforehand, as do its trends."], "members": [{"member": "TiCl4", "note": "It's within the check.", "ωB97M-V": 11.83, "PBE0-D3(BJ)": 11.47, "r²SCAN-D4": 11.17, "B2GP-PLYP-D3(BJ)": 11.67, "CCSD(T)": 11.81}, {"member": "TiCl3(SMe)", "ωB97M-V": 9.73, "PBE0-D3(BJ)": 9.61, "r²SCAN-D4": 9.53, "B2GP-PLYP-D3(BJ)": 9.71, "CCSD(T)": 9.81}, {"member": "Ti(SMe)4", "ωB97M-V": 8.72, "PBE0-D3(BJ)": 8.39, "r²SCAN-D4": 8.17, "B2GP-PLYP-D3(BJ)": 8.6}], "agreement": {"margin": 0.05, "all methods": {"on_each_member's_sign": {"agree": 3, "disagree": 0}, "on_each_pair's_order": {"agree": 3, "disagree": 0}}, "PBE0-D3(BJ) against ωB97M-V": {"on_each_member's_sign": {"agree": 3, "disagree": 0}, "on_each_pair's_order": {"agree": 3, "disagree": 0}, "mean_difference": -0.27, "mean_absolute_difference_as_percent_of_the_mean_size": 2.7, "mean_absolute_difference_in_changes_between_members_as_percent_of_their_mean_size": 7.7}, "r²SCAN-D4 against ωB97M-V": {"on_each_member's_sign": {"agree": 3, "disagree": 0}, "on_each_pair's_order": {"agree": 3, "disagree": 0}, "mean_difference": -0.47, "mean_absolute_difference_as_percent_of_the_mean_size": 4.7, "mean_absolute_difference_in_changes_between_members_as_percent_of_their_mean_size": 14.8}, "B2GP-PLYP-D3(BJ) against ωB97M-V": {"on_each_member's_sign": {"agree": 3, "disagree": 0}, "on_each_pair's_order": {"agree": 3, "disagree": 0}, "mean_difference": -0.1, "mean_absolute_difference_as_percent_of_the_mean_size": 1.0, "mean_absolute_difference_in_changes_between_members_as_percent_of_their_mean_size": 4.5}, "CCSD(T) against ωB97M-V": {"on_each_member's_sign": {"agree": 2, "disagree": 0}, "on_each_pair's_order": {"agree": 1, "disagree": 0}, "mean_difference": 0.03, "mean_absolute_difference_as_percent_of_the_mean_size": 0.5, "mean_absolute_difference_in_changes_between_members_as_percent_of_their_mean_size": 4.8}}}, {"quantity": "the adiabatic ionisation energy, in eV", "methods_and_checks": ["Single points in PySCF, in a triple-zeta basis with diffuse functions (quadruple zeta for CCSD(T)), on ωB97X-D3(BJ) structures, with a shared spin–orbit shift and, unless the value is vertical, zero-point energy. A member may never have been made. Each ion has the lowest form that any start reached. Other isomers weren't searched for, and may lie lower. The check that follows covers only the members that are marked as within it. On 23 measured adiabatic ionisation energies of transition metals' compounds (small oxides, carbonyls, Cp compounds and three monofluorides), ωB97M-V is off by a mean of 0.22 eV (2.9%), which passes the limit of 5% that was set beforehand, as do its trends."], "members": [{"member": "TiCl4", "ωB97M-V": 11.32, "PBE0-D3(BJ)": 11.15, "r²SCAN-D4": 11.11, "B2GP-PLYP-D3(BJ)": 11.29, "CCSD(T)": 11.39}, {"member": "TiCl3(SMe)", "ωB97M-V": 9.23, "PBE0-D3(BJ)": 9.14, "r²SCAN-D4": 9.12, "B2GP-PLYP-D3(BJ)": 9.22, "CCSD(T)": 9.32}, {"member": "Ti(SMe)4", "ωB97M-V": 8.07, "PBE0-D3(BJ)": 7.84, "r²SCAN-D4": 7.79, "B2GP-PLYP-D3(BJ)": 7.94}], "agreement": {"margin": 0.05, "all methods": {"on_each_member's_sign": {"agree": 3, "disagree": 0}, "on_each_pair's_order": {"agree": 3, "disagree": 0}}, "PBE0-D3(BJ) against ωB97M-V": {"on_each_member's_sign": {"agree": 3, "disagree": 0}, "on_each_pair's_order": {"agree": 3, "disagree": 0}, "mean_difference": -0.163, "mean_absolute_difference_as_percent_of_the_mean_size": 1.7, "mean_absolute_difference_in_changes_between_members_as_percent_of_their_mean_size": 4.3}, "r²SCAN-D4 against ωB97M-V": {"on_each_member's_sign": {"agree": 3, "disagree": 0}, "on_each_pair's_order": {"agree": 3, "disagree": 0}, "mean_difference": -0.2, "mean_absolute_difference_as_percent_of_the_mean_size": 2.1, "mean_absolute_difference_in_changes_between_members_as_percent_of_their_mean_size": 5.2}, "B2GP-PLYP-D3(BJ) against ωB97M-V": {"on_each_member's_sign": {"agree": 3, "disagree": 0}, "on_each_pair's_order": {"agree": 3, "disagree": 0}, "mean_difference": -0.0567, "mean_absolute_difference_as_percent_of_the_mean_size": 0.6, "mean_absolute_difference_in_changes_between_members_as_percent_of_their_mean_size": 3.7}, "CCSD(T) against ωB97M-V": {"on_each_member's_sign": {"agree": 2, "disagree": 0}, "on_each_pair's_order": {"agree": 1, "disagree": 0}, "mean_difference": 0.08, "mean_absolute_difference_as_percent_of_the_mean_size": 0.8, "mean_absolute_difference_in_changes_between_members_as_percent_of_their_mean_size": 1.0}}}, {"quantity": "the adiabatic electron affinity, in eV", "methods_and_checks": ["Single points in PySCF, in a triple-zeta basis with diffuse functions (quadruple zeta for CCSD(T)), on ωB97X-D3(BJ) structures, with a shared spin–orbit shift and, unless the value is vertical, zero-point energy. A member may never have been made. Each ion has the lowest form that any start reached. Other isomers weren't searched for, and may lie lower. The check that follows covers only the members that are marked as within it. On 36 measured adiabatic electron affinities of transition metals' compounds (mostly oxides and carbonyls, with only two halides), ωB97M-V is off by a mean of 0.20 eV (9.8%), which passes the limit of 12% that was set beforehand, as do its trends."], "members": [{"member": "TiCl4", "note": "ωB97M-V is 0.38 eV from CCSD(T) for this value, so the main value is unsure. CCSD(T) is unsure, since its triples move it by 0.69 eV for this value.", "ωB97M-V": 3.11, "PBE0-D3(BJ)": 2.84, "r²SCAN-D4": 2.45, "B2GP-PLYP-D3(BJ)": 2.64, "CCSD(T)": 2.73}, {"member": "TiCl3(SMe)", "note": "ωB97M-V is 0.38 eV from CCSD(T) for this value, so the main value is unsure. CCSD(T) is unsure, since its triples move it by 0.66 eV for this value.", "ωB97M-V": 2.86, "PBE0-D3(BJ)": 2.61, "r²SCAN-D4": 2.26, "B2GP-PLYP-D3(BJ)": 2.35, "CCSD(T)": 2.48}, {"member": "Ti(SMe)4", "ωB97M-V": 2.27, "PBE0-D3(BJ)": 2.03, "r²SCAN-D4": 1.75, "B2GP-PLYP-D3(BJ)": 1.65}], "agreement": {"margin": 0.05, "all methods": {"on_each_member's_sign": {"agree": 3, "disagree": 0}, "on_each_pair's_order": {"agree": 3, "disagree": 0}}, "PBE0-D3(BJ) against ωB97M-V": {"on_each_member's_sign": {"agree": 3, "disagree": 0}, "on_each_pair's_order": {"agree": 3, "disagree": 0}, "mean_difference": -0.253, "mean_absolute_difference_as_percent_of_the_mean_size": 9.2, "mean_absolute_difference_in_changes_between_members_as_percent_of_their_mean_size": 3.6}, "r²SCAN-D4 against ωB97M-V": {"on_each_member's_sign": {"agree": 3, "disagree": 0}, "on_each_pair's_order": {"agree": 3, "disagree": 0}, "mean_difference": -0.593, "mean_absolute_difference_as_percent_of_the_mean_size": 21.6, "mean_absolute_difference_in_changes_between_members_as_percent_of_their_mean_size": 16.7}, "B2GP-PLYP-D3(BJ) against ωB97M-V": {"on_each_member's_sign": {"agree": 3, "disagree": 0}, "on_each_pair's_order": {"agree": 3, "disagree": 0}, "mean_difference": -0.533, "mean_absolute_difference_as_percent_of_the_mean_size": 19.4, "mean_absolute_difference_in_changes_between_members_as_percent_of_their_mean_size": 17.9}, "CCSD(T) against ωB97M-V": {"on_each_member's_sign": {"agree": 2, "disagree": 0}, "on_each_pair's_order": {"agree": 1, "disagree": 0}, "mean_difference": -0.38, "mean_absolute_difference_as_percent_of_the_mean_size": 12.7, "mean_absolute_difference_in_changes_between_members_as_percent_of_their_mean_size": 0.0}}}, {"quantity": "the peak of the total cross section for ionisation by electrons, in Å²", "methods_and_checks": ["The binary-encounter-Bethe (BEB) model, on PySCF's Hartree–Fock orbitals with its threshold moved to DFT's ionisation energy, or on G₀W₀'s levels from ωB97X-D3(BJ). Both have core potentials beyond Ne. On 1 measured peak cross section of a transition metal's compound, BEB on Hartree–Fock's levels is off by 0.30 Å² (2.0%), but that is too few to judge."], "members": [{"member": "TiCl4", "BEB on Hartree–Fock's levels": 14.7, "BEB on G₀W₀'s levels": 16.5}, {"member": "TiCl3(SMe)", "BEB on Hartree–Fock's levels": 17.8, "BEB on G₀W₀'s levels": 20.4}, {"member": "Ti(SMe)4", "BEB on Hartree–Fock's levels": 29.2, "BEB on G₀W₀'s levels": 33.6}], "agreement": {"BEB on G₀W₀'s levels against BEB on Hartree–Fock's levels": {"on_each_member's_sign": {"agree": 3, "disagree": 0}, "on_each_pair's_order": {"agree": 3, "disagree": 0}, "mean_difference": 2.93, "mean_absolute_difference_as_percent_of_the_mean_size": 14.3, "mean_absolute_difference_in_changes_between_members_as_percent_of_their_mean_size": 17.9}}}, {"quantity": "the mean static electronic polarisability, in Å³", "methods_and_checks": ["ωB97M-V without its VV10 term, in PySCF, with all electrons in x2c-TZVPPall and diffuse functions. The polarisability is the electronic part alone, from the dipole in small static fields. The check that follows covers only the members that are marked as within it. On 16 measured polarisabilities (of hydrides, halides, three metallocenes and OsO4), ωB97M-V is off by a mean of 0.31 Å³ (3.6%), which passes the limit of 6% that was set beforehand, as do its trends."], "members": [{"member": "TiCl4", "ωB97M-V": 13.9}, {"member": "TiCl3(SMe)", "ωB97M-V": 17.0}, {"member": "Ti(SMe)4", "ωB97M-V": 26.8}]}]}